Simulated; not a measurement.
{"formula": "La2Si", "space_group": "Pnma", "property": "orbital make-up of the electronic states", "method": {"name": "r²SCAN, with Löwdin's projections of the states", "program": "our DFT code", "known_error": "In our tests on 61 crystals, our DFT code and VASP agreed within 0.05 eV on a centre and 1 point on a share nine times in ten, but another choice of orbitals often changes a share by 10 to 60% of itself, and typically moves a centre by 0.1 eV, or by 0.3 for an early metal's d and 0.7 for a metal's p."}, "notes": ["Our DFT code projects the states on free atoms' orbitals, made orthogonal by Löwdin's method, and our own script averages over energy, so counts and shares are approximate.", "A shell's centre is the mean energy of the middle 80% of its filled states, over all its element's atoms, and its marks are the means around their 10% and 90% points. Its count includes its share of the bonds, so a formally empty shell has one too.", "Energies are from the Fermi level, and states are counted down to −12 eV, or −17 for La 5d and Si 3p. A shell may have gaps between its marks, so its centre is a mean and needn't be a level. Weight in a distant band can pull a mark far out, and the centre too.", "Densities of states are of both spins, and are converged to about 5%, except beside narrow peaks and in dips. Those at the Fermi level are averaged over about 0.1 eV, so beside a steep edge they take in its tail.", "The rest of the states lies in shells that aren't named, such as most elements' outer s, or in no orbital, as between the atoms. Most metals' empty p shells aren't projected on, so their neighbours' counts and shares take in part of that weight.", "The d shell of La is wide enough to take in part of the neighbours' states, so its weight in the filled states and at the Fermi level can be too high.", "The f shell of La is empty in the free atom, so its count is mixed in from other states, and its weight in the filled states and at the Fermi level depends much on the projection.", "The remaining notes are on the crystal's structure and ground state.", "r²SCAN can give a metal moments that are too large, or that the real one lacks, and can choose the wrong order."], "caution": "The crystal's structure or ground state is in some doubt; see the notes after the results.", "structure": {"cell": {"a": 8.102, "b": 4.608, "c": 9.732}, "sites": [["La", "4c", 0.0389, 0.25, 0.1644], ["La", "4c", 0.1381, 0.25, 0.5684], ["Si", "4c", 0.2439, 0.25, 0.8723]], "relaxed_in": "r²SCAN", "starting_structure": "a calculated one from the Alexandria database"}, "values": {"filled_shells": {"La 5d": {"electrons_per_atom": 2.1, "centre_eV": -1.58, "lower_mark_eV": -5.0, "upper_mark_eV": -0.3}, "La 4f": {"electrons_per_atom": 0.1, "centre_eV": -1.16, "lower_mark_eV": -3.2, "upper_mark_eV": -0.2}, "Si 3p": {"electrons_per_atom": 3.0, "centre_eV": -1.78, "lower_mark_eV": -2.7, "upper_mark_eV": -0.9}}, "states_at_the_fermi_level_per_eV_per_atom": 0.53, "mean_states_per_eV_per_atom_in_ranges_from_the_fermi_level": {"−1.5 to 0 eV": 0.75, "−0.3 to 0 eV": 0.61, "0 to 0.3 eV": 0.76, "0 to 1.5 eV": 1.21}, "shares_at_the_fermi_level_percent": {"La 5d": 71, "Si 3p": 11, "La 4f": 9, "the rest": 9}, "states_at_the_fermi_level_per_eV_per_atom_of_its_element": {"La 5d": 0.57, "La 4f": 0.068, "Si 3p": 0.17}}, "ground_state": {"method": "r²SCAN", "program": "our DFT code", "energy_above_hull_meV_per_atom": 13, "magnetic_order": "ferromagnetic"}, "notes_on_the_results": {"notes": ["Within 1.5 eV of the Fermi level the density of states, per eV and atom and averaged over about 0.1 eV, is highest (1.75) at the upper end of that range. Within 1.5 eV of the Fermi level it is lowest (0.42) at −1.00 eV.", "The remaining notes are on the crystal's structure and ground state.", "Another structure of this formula, one from Alexandria in space group P-62m, lies 7 meV per atom below the crystal."]}, "run_times": {"this_property": ["Our DFT code, r²SCAN single point with density of states (12 atoms, 160 k-points, 784-point k-mesh for the density of states, spin-polarised): 76 s on 16 vCPUs (AMD EPYC)."]}}